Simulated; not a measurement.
{"formula": "SrCoIn5", "space_group": "P4/mmm", "property": "magnetic ground state among collinear orders", "method": {"name": "r²SCAN", "program": "dft", "known_error": "On metals of V to Ni other than oxides and halides in our tests, it told rightly whether a magnet has a net moment or is an antiferromagnet in 82 of 96, made strong magnets' net moments 14% too large on average, and gave moments to 13 of 22 that have no magnetic order. Its competing phases and elements may have used any of our builds. Put on one zero, their energies agreed within 0.13 meV per atom in nine of ten, but about one magnetic run in fifty ended in another state."}, "notes": ["The moments are spins alone, and a site's is that within a sphere whose radius is about 0.4 of its atom's shortest bond.", "r²SCAN puts the magnetic metals Cr, Fe and Co too low in energy beside many of their compounds, so one that has been made can seem unstable, most of all where that element is among its competing phases.", "Plain r²SCAN's moments in the antiferromagnetic metals that we tested were about right where the measured ones are large, but 1 to 2 μB too high where those are about 2 μB or less. Plain r²SCAN also gives moments, small or large, to many metals that have no magnetic order."], "caution": "Some of these results are doubtful; see the notes after them.", "structure": {"cell": {"a": 4.667, "c": 7.676}, "sites": [["Sr", "1a", 0, 0, 0], ["Co", "1b", 0, 0, 0.5], ["In", "1c", 0.5, 0.5, 0], ["In", "4i", 0, 0.5, 0.3118]], "relaxed_in": "r²SCAN", "starting_structure": "a calculated one from the Alexandria database"}, "values": {"magnetic_order": "antiferromagnetic", "kind_of_order_is_decided_in_this_method": true, "net_moment_μB_per_formula_unit": 0.0, "site_moments_μB": {"Co": [1.18, -1.18]}, "list_of_orders": [{"order": "the ground state's order (spins opposed in all of the Co–Co pairs at 4.63 Å and none at 7.72 Å)", "energy_meV_per_magnetic_atom": -42}, {"order": "spins opposed in all of the Co–Co pairs at 4.63 Å and all at 7.72 Å", "energy_meV_per_magnetic_atom": -28}, {"order": "spins opposed in half of the Co–Co pairs at 4.63 Å and all at 7.72 Å (0.9 μB on Co)", "energy_meV_per_magnetic_atom": -14.1}, {"order": "spins opposed in half of the Co–Co pairs at 4.63 Å and none at 7.72 Å (0.9 μB on Co)", "energy_meV_per_magnetic_atom": -11.3}, {"order": "no moments", "energy_meV_per_magnetic_atom": 0}]}, "ground_state": {"method": "r²SCAN", "program": "dft", "energy_above_hull_meV_per_atom": 89}, "notes_on_the_results": {"notes": ["By their coarse meshes of k-points, the list's energies can be several meV off.", "Spins are opposed in all of the Co–Co pairs at 4.67 Å and in none at 6.60 Å. The spins form alternating (110) layers, 3.3 Å apart. Only some starts reach its moments, and DFT often gives such a metal moments that the real one lacks, so this one's may not be real.", "This is the lowest state found from seven collinear starts. The list's distances and energies, per Co, are from rougher runs with fewer k-points, on the structure relaxed from parallel spins. With the two compared states relaxed and with the full k-points, this state lies 36 meV per Co below parallel spins. The list leaves out further states, from −9.6 up."]}}